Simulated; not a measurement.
{"formula": "PaTcPO", "space_group": "P4/nmm", "property": "optical response and colour of a metal", "method": {"name": "r²SCAN", "program": "dft", "known_error": "In our tests on 21 metals, its reflectance near 633 nm missed the measured one by 4 percentage points in the median, but by 19 to 28 in copper, TiN and AuAl₂, and in an earlier test by 38 in VN."}, "notes": ["The spectrum is that of independent particles, without local fields or spin–orbit coupling. The free electrons' damping isn't calculated, but taken as 0.1 eV. The transitions between bands are smeared by 0.1 eV, and their lifetimes, which would smooth peaks and dips, are left out.", "A reflectance is a flat surface's at normal incidence, and the colour is that of its mirror reflection in daylight. They and ε are means over polarisations. The film is free-standing and has that mean ε, and the sunlight is AM1.5G. The sphere is far smaller than the wavelength, and a value for a range is a mean over photon energy.", "These are the figures of the magnetic order that is given, and can change much with that order. The plasma energy and colour can be far off if the moments are false. Correlation, which makes the electrons of a narrow f band heavier, is left out, so the real plasma energies are probably lower. r²SCAN misplaces the f levels of Pa, so the transitions from or to them are unreliable.", "The lowest plasmon is taken as the first energy at which ε₁ rises through zero with an ε₂ under 2, or under 5 if that zero is sharp. The strongest peak of energy loss can lie far higher. Over 8 eV ε₁ often grazes zero, so the plasmon can be many eV wide, and another zero could have counted. Its energy hasn't been tested against measurement.", "The remaining notes are on the crystal's structure and ground state.", "Few compounds of Pa have been made, so a missing competing phase is likelier than usual.", "A partly filled 5f shell has several states in r²SCAN, and a calculation can end in one that is up to 0.1 eV per atom above the lowest, with another gap and another ranking of the magnetic orders. In our tests, r²SCAN's volumes for metals with moments on uranium, plutonium or americium ran from 6% too small to 15% too large.", "The ground state's moments on protactinium are the spins alone, without the orbital moments that spin–orbit coupling brings. The real moments on protactinium, and their order, may be quite different, and in many such metals they vanish.", "DFT can miss strong correlation in the 5f bands of protactinium, so the real states at the Fermi level may be quite different.", "r²SCAN can give a metal moments that are too large, or that the real one lacks, and can choose the wrong order."], "values": {"unscreened_plasma_energy_of_free_electrons_eV": 2.09, "least_unscreened_plasma_energy_over_polarisations_eV": 0.91, "polarisation_of_plasmon_and_onset": "across c", "lowest_plasmon_eV": 18.09, "interband_onset_eV": null, "reflectance_percent": {"450 nm": 41, "550 nm": 49, "633 nm": 53, "650 nm": 54}, "permittivity_at_633_nm": {"ε1": -1.5, "ε2": 18}, "interband_ε2": {"0.5 eV": 25, "0.75 eV": 35, "1 eV": 33, "1.25 eV": 31, "1.5 eV": 25, "2 eV": 17, "3 eV": 8.9, "5 eV": 6.9}, "plasmonic_quality_−ε1/ε2_at_633_nm": 0.08, "colour_CIELAB": {"L*": 76, "a*": -2, "b*": 8, "C*": 8}, "sunlight_absorbed_by_an_opaque_piece_percent": 48, "daylight_through_a_10_nm_film_percent": 30, "width_of_hyperbolic_range_eV": 0.0, "absorption_of_a_small_sphere_in_water_um2_per_um3": {"400 to 700 nm": 20, "700 to 1350 nm": 4.8}, "mean_interband_ε2_from_800_to_2500_nm": 31}, "structure": {"origin_choice": 2, "cell": {"a": 4.027, "c": 7.571}, "sites": [["Pa", "2c", 0.25, 0.25, 0.3326], ["Tc", "2a", 0.75, 0.25, 0], ["P", "2c", 0.25, 0.25, 0.8425], ["O", "2b", 0.75, 0.25, 0.5]], "relaxed_in": "r²SCAN", "starting_structure": "a calculated one from the Alexandria database"}, "ground_state": {"method": "r²SCAN", "program": "dft", "energy_above_hull_meV_per_atom": 10, "magnetic_order": "ferromagnetic"}, "notes_on_the_results": {"notes": ["The free electrons' plasma energy is 2.09 eV (2.5 across c and 0.9 along c). The plasmon is given for light polarised across c, where the crystal conducts best. That polarisation's ε₁ first rises through zero at 0.32 eV, but with an ε₂ of 38 that is too damped to count as a plasmon. The lowest zero that is sharp, or has little loss, is the plasmon at 18.09 eV.", "Up to 8 eV, the mean ε₂ of the transitions between bands has local peaks of 36 at 0.8 eV and 10 at 5.2 eV. For light polarised across c, the ε₂ of the transitions between bands is already over 1 at 0.3 eV, the lowest energy that is looked at, so no onset is given. A clear window, in which it stays under 1 just above the plasmon, is looked for only where the plasmon lies under 5 eV.", "At 633 nm, by axis, ε is 1.5 + 16i across c and −7.4 + 24i along c. Depending on the polarisation, it reflects 48% across c and 63% along c, a contrast of 15 points.", "Between 0.5 and 5 eV, a small sphere of it in water absorbs with its most prominent peak at 3.92 eV, where its cross-section for each volume is 40 μm² per μm³ and ε is −0.19 + 6.5i for the polarisation that absorbs most. The sphere's plasmon needs ε₁ near −3.5 and a small ε₂.", "From 1.82 eV to 2.94 eV, ε₁ is negative for one polarisation and positive for another, and that is the widest of several such stretches. But to count as hyperbolic it has to be larger in size than ε₂ in both, and no such range is 0.05 eV wide. Within that stretch it comes nearest at 2.20 eV, where ε is 4.0 + 14i across c and −5.3 + 15i along c.", "The remaining notes are on the crystal's structure and ground state.", "Spin–orbit coupling takes the ground state's density of states at the Fermi level from 0.40 to 0.50 per eV per atom."]}, "run_times": {"this_property": ["r²SCAN single point with independent-particle optics (8 atoms, 784 k-points, 72 empty bands, k·p interpolation between the k-points, spin-polarised): 40 min on 4 vCPUs (AMD EPYC)."]}}